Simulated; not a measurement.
{"material": "amorphous B₀.₉Mg₀.₁O₀.₈₈N₀.₃₈ on Ge", "family": "amorphous insulators on silicon, germanium and other cubic channels", "design": {"channel": "Ge", "host": "B", "guest": "Mg", "share": 0.1, "nitrogen": 0.3}, "what": "one periodic stack of amorphous B₀.₉Mg₀.₁O₀.₈₈N₀.₃₈ and Ge(001), with two interfaces", "formula": "Mg8B69Ge88N33O78", "method": "A stack is periodic, with two abrupt interfaces on Ge(001), and has no native oxide, interlayer, hydrogen or fixed charge. The insulator has just enough extra anions to take the electrons of the faces' cut bonds. The insulator was melted and quenched between the faces by the learned potential PET-MAD, with every mass set to 25 u, under restraints that keep the channel whole, its back bonds free of anions, the anions apart and the film unpolarised. Then r²SCAN relaxed it for up to about eight steps at one k-point, with the channel's inner planes held, and lined up the two sides by the potentials at their atoms. The insulator's edges are medians over 6 cells of the glass alone, which PET-MAD quenched and r²SCAN relaxed. They are from PBE0 with 1/ε∞ of exact exchange, in one snapshot of PET-MAD's zero-point and 300 K vibrations. The channel's edges are HSE06's at r²SCAN's lattice, with the valence edge raised as spin–orbit coupling raises r²SCAN's. The code is our DFT code, but for the channel's lattice and spin–orbit shift and the glass's ε∞, which are VASP's.", "check_against_measurements": {"summary": "This method failed its check, against internal photoemission from one group on 12 channels and photoemission from seven groups on silicon. Between channels, a change in the insulator's conduction edge over the channel's valence edge was 0.68 eV off (root mean square), where 0.5 was allowed and predicting no change gives 0.70. A change of insulator was 0.69 eV off for electrons, against 0.64, and 0.87 for holes, against 0.92. Without silica, both were about twice as far off as predicting no change. Against internal photoemission, the conduction edges of insulators other than silica lay 0.5 eV too low on silicon, on average, and 0.5 eV too high on germanium. Barriers for holes were 0.7 eV too high on average, and Al₂O₃'s and HfO₂'s on silicon 0.9 to 2.3 eV too high. Nine of the alloy channels weren't compared, SiGe among them. The channel's gap, which the barrier for electrons subtracts, is unchecked, as are the density, the permittivity and the bonds.", "properties": {}}, "caveats": ["The potential feels no long-range field, and it sets where the ions near the interface end up, and so the interface's dipole. Melting eight pairs again in r²SCAN moved their mean barriers by up to 0.7 eV, and the standard errors leave that out.", "A stack has a gap if r²SCAN gives it over 0.3 eV at its one k-point. The others are averaged in, and the mean is unsound if they are the majority.", "By our own rule, a cell is partly crystallised if its cations' strongest Bragg peak is over half a perfect crystal's. Glassy ones have 0.15 to 0.4 of it, and some lie between.", "The hybrid's gaps of these glasses can miss those of real films by about 2 eV either way. Silica's is 9.9 eV against a measured 8.9 (Afanas'ev and Stesmans, 2000)."], "this_stack": {"electron_barrier_ev": null, "hole_barrier_ev": null, "r2scan_gap_at_one_k_point_ev": 0.029}, "mean_of_all_stacks": {"electron_barrier_ev": null, "hole_barrier_ev": null, "percent_with_a_gap": 0.0}, "partly_crystallised": false, "strongest_bragg_peak_of_the_cations": 0.116, "mean_atom_of_the_channel_faces": {"bonds_to_insulator_anions": 1.75, "bonds_to_insulator_cations": 0.062, "bonds_along_the_face": 0.25, "share_with_under_four_bonds": 0.062}, "largest_force_left_ev_angstrom": 0.382, "quench_ps": 14.1, "structure_from_learned_potential": {"lattice_angstrom": [[11.361, 0.0, 0.0], [0.0, 11.361, 0.0], [0.0, 0.0, 34.503]], "sites_fractional": [["Ge", 0.0392, 0.0127, 0.4029], ["Ge", 0.1928, 0.1877, 0.4081], ["Ge", 0.9935, 0.4945, 0.4065], ["Ge", 0.2922, 0.7862, 0.4065], ["Ge", 0.4994, 0.9847, 0.4022], ["Ge", 0.8036, 0.2988, 0.42], ["Ge", 0.5246, 0.5201, 0.4088], ["Ge", 0.725, 0.7258, 0.4346], ["Ge", 0.1216, 0.3616, 0.3697], ["Ge", 0.3741, 0.1303, 0.3706], ["Ge", 0.144, 0.877, 0.3623], ["Ge", 0.3841, 0.6269, 0.3689], ["Ge", 0.6487, 0.3845, 0.3715], ["Ge", 0.8798, 0.1313, 0.3734], ["Ge", 0.6422, 0.8536, 0.3723], ["Ge", 0.8644, 0.6409, 0.3744], ["Ge", 0.9972, 0.2471, 0.3277], ["Ge", 0.2611, 0.01, 0.3254], ["Ge", 0.9998, 0.7485, 0.3302], ["Ge", 0.2501, 0.4973, 0.3313], ["Ge", 0.5081, 0.2572, 0.332], ["Ge", 0.7501, 0.9995, 0.3322], ["Ge", 0.5054, 0.7524, 0.3283], ["Ge", 0.7607, 0.5097, 0.3288], ["Ge", 0.125, 0.125, 0.2881], ["Ge", 0.375, 0.375, 0.2881], ["Ge", 0.125, 0.625, 0.2881], ["Ge", 0.375, 0.875, 0.2881], ["Ge", 0.625, 0.125, 0.2881], ["Ge", 0.875, 0.375, 0.2881], ["Ge", 0.625, 0.625, 0.2881], ["Ge", 0.875, 0.875, 0.2881], ["Ge", 0.0, 0.0, 0.2469], ["Ge", 0.25, 0.25, 0.2469], ["Ge", 0.0, 0.5, 0.2469], ["Ge", 0.25, 0.75, 0.2469], ["Ge", 0.5, 0.0, 0.2469], ["Ge", 0.75, 0.25, 0.2469], ["Ge", 0.5, 0.5, 0.2469], ["Ge", 0.75, 0.75, 0.2469], ["Ge", 0.125, 0.375, 0.2058], ["Ge", 0.375, 0.125, 0.2058], ["Ge", 0.125, 0.875, 0.2058], ["Ge", 0.375, 0.625, 0.2058], ["Ge", 0.625, 0.375, 0.2058], ["Ge", 0.875, 0.125, 0.2058], ["Ge", 0.625, 0.875, 0.2058], ["Ge", 0.875, 0.625, 0.2058], ["Ge", 0.0, 0.25, 0.1646], ["Ge", 0.25, 0.0, 0.1646], ["Ge", 0.0, 0.75, 0.1646], ["Ge", 0.25, 0.5, 0.1646], ["Ge", 0.5, 0.25, 0.1646], ["Ge", 0.75, 0.0, 0.1646], ["Ge", 0.5, 0.75, 0.1646], ["Ge", 0.75, 0.5, 0.1646], ["Ge", 0.125, 0.125, 0.1235], ["Ge", 0.375, 0.375, 0.1235], ["Ge", 0.125, 0.625, 0.1235], ["Ge", 0.375, 0.875, 0.1235], ["Ge", 0.625, 0.125, 0.1235], ["Ge", 0.875, 0.375, 0.1235], ["Ge", 0.625, 0.625, 0.1235], ["Ge", 0.875, 0.875, 0.1235], ["Ge", 0.9989, 0.0052, 0.082], ["Ge", 0.2477, 0.2503, 0.0816], ["Ge", 0.0038, 0.5023, 0.0807], ["Ge", 0.2499, 0.7465, 0.0841], ["Ge", 0.4986, 0.007, 0.0836], ["Ge", 0.7454, 0.2517, 0.0798], ["Ge", 0.5013, 0.5033, 0.081], ["Ge", 0.7509, 0.749, 0.0813], ["Ge", 0.1321, 0.3788, 0.0383], ["Ge", 0.3878, 0.1414, 0.0411], ["Ge", 0.1383, 0.8852, 0.0462], ["Ge", 0.3631, 0.6182, 0.041], ["Ge", 0.6246, 0.3841, 0.0366], ["Ge", 0.8742, 0.1264, 0.039], ["Ge", 0.6194, 0.8792, 0.0447], ["Ge", 0.8831, 0.6313, 0.0392], ["Ge", 0.9773, 0.2789, 0.9997], ["Ge", 0.2834, 0.9889, 0.0054], ["Ge", 0.0219, 0.7669, 0.0036], ["Ge", 0.2935, 0.4579, 0.9945], ["Ge", 0.4626, 0.3007, 0.9955], ["Ge", 0.738, 0.9996, 0.0013], ["Ge", 0.4702, 0.7725, 0.0072], ["Ge", 0.7734, 0.494, 0.9959], ["N", 0.8829, 0.3873, 0.9738], ["B", 0.2482, 0.5255, 0.9042], ["B", 0.3487, 0.7804, 0.7148], ["N", 0.2151, 0.2249, 0.5927], ["N", 0.5042, 0.9512, 0.8655], ["O", 0.0591, 0.6063, 0.6712], ["N", 0.0085, 0.5168, 0.5083], ["B", 0.4786, 0.2076, 0.5148], ["O", 0.5486, 0.6803, 0.5679], ["B", 0.9984, 0.0293, 0.4974], ["B", 0.5085, 0.3719, 0.4684], ["O", 0.5288, 0.3961, 0.6869], ["O", 0.2933, 0.3301, 0.7625], ["N", 0.0831, 0.823, 0.8983], ["O", 0.3994, 0.7959, 0.8309], ["B", 0.9544, 0.6162, 0.6579], ["B", 0.6066, 0.6873, 0.6018], ["B", 0.7862, 0.3134, 0.8827], ["O", 0.4803, 0.2598, 0.479], ["N", 0.8094, 0.6105, 0.8062], ["O", 0.0708, 0.9391, 0.6355], ["N", 0.6411, 0.0297, 0.6142], ["O", 0.7089, 0.0274, 0.4799], ["O", 0.2689, 0.6998, 0.7223], ["O", 0.2821, 0.4673, 0.8731], ["O", 0.1041, 0.0837, 0.9109], ["O", 0.4839, 0.9816, 0.574], ["N", 0.0857, 0.394, 0.5713], ["B", 0.4998, 0.0476, 0.8928], ["O", 0.7927, 0.3945, 0.6966], ["O", 0.0158, 0.2423, 0.6174], ["O", 0.2566, 0.2807, 0.6958], ["B", 0.8128, 0.652, 0.6272], ["B", 0.42, 0.5715, 0.7658], ["N", 0.0481, 0.7192, 0.541], ["B", 0.0618, 0.8077, 0.9376], ["O", 0.6474, 0.1185, 0.9849], ["B", 0.1412, 0.7278, 0.8798], ["B", 0.1041, 0.2809, 0.5932], ["O", 0.5977, 0.4356, 0.4836], ["O", 0.0943, 0.2019, 0.7316], ["O", 0.2171, 0.0741, 0.9688], ["O", 0.392, 0.3699, 0.8226], ["O", 0.9546, 0.2253, 0.6804], ["B", 0.8446, 0.7946, 0.7447], ["O", 0.5895, 0.0888, 0.427], ["O", 0.3538, 0.8983, 0.7295], ["B", 0.7179, 0.0393, 0.8995], ["O", 0.3908, 0.8929, 0.4261], ["B", 0.619, 0.6484, 0.948], ["Mg", 0.9184, 0.8787, 0.6613], ["N", 0.5097, 0.2378, 0.9483], ["B", 0.988, 0.2372, 0.7186], ["Mg", 0.2264, 0.5616, 0.6716], ["B", 0.1749, 0.174, 0.4887], ["B", 0.7514, 0.5076, 0.7894], ["O", 0.5512, 0.7149, 0.6358], ["O", 0.4537, 0.5137, 0.7341], ["B", 0.8248, 0.6191, 0.9287], ["B", 0.2415, 0.1639, 0.5589], ["B", 0.8992, 0.601, 0.7736], ["B", 0.685, 0.8863, 0.7784], ["O", 0.0374, 0.9182, 0.5694], ["O", 0.491, 0.6122, 0.5038], ["O", 0.028, 0.6063, 0.7906], ["O", 0.6153, 0.9029, 0.8091], ["Mg", 0.1849, 0.9589, 0.8817], ["N", 0.4944, 0.6515, 0.7851], ["B", 0.6147, 0.9437, 0.8464], ["O", 0.5915, 0.6908, 0.9117], ["Mg", 0.1731, 0.5975, 0.7566], ["B", 0.1609, 0.4764, 0.5929], ["O", 0.6426, 0.9279, 0.7427], ["Mg", 0.5002, 0.9444, 0.6939], ["O", 0.9723, 0.3304, 0.5118], ["O", 0.5411, 0.6685, 0.977], ["N", 0.8301, 0.8677, 0.7113], ["O", 0.6797, 0.6166, 0.5127], ["B", 0.0339, 0.1926, 0.653], ["B", 0.8358, 0.6342, 0.8445], ["N", 0.8382, 0.486, 0.7598], ["B", 0.7229, 0.0126, 0.6457], ["B", 0.0253, 0.8448, 0.5379], ["N", 0.9128, 0.4049, 0.4444], ["B", 0.0905, 0.8778, 0.6018], ["O", 0.8171, 0.0774, 0.9148], ["O", 0.7296, 0.2189, 0.4556], ["N", 0.8422, 0.5519, 0.6506], ["O", 0.4466, 0.349, 0.8892], ["O", 0.3804, 0.8823, 0.9839], ["B", 0.5128, 0.0029, 0.613], ["B", 0.1776, 0.6274, 0.9437], ["O", 0.2965, 0.055, 0.5599], ["B", 0.998, 0.8338, 0.468], ["O", 0.2591, 0.0622, 0.8455], ["O", 0.1023, 0.0772, 0.4849], ["O", 0.7572, 0.6224, 0.8764], ["O", 0.4454, 0.4146, 0.4365], ["N", 0.8861, 0.3318, 0.9016], ["B", 0.7005, 0.0361, 0.5795], ["B", 0.499, 0.2982, 0.5851], ["O", 0.1785, 0.586, 0.577], ["O", 0.4453, 0.772, 0.6893], ["N", 0.2415, 0.5147, 0.9485], ["N", 0.6362, 0.4727, 0.8008], ["O", 0.1977, 0.4669, 0.7197], ["B", 0.1883, 0.1697, 0.7052], ["O", 0.9147, 0.2981, 0.7425], ["O", 0.3231, 0.8673, 0.8905], ["N", 0.4983, 0.2683, 0.5494], ["B", 0.566, 0.3796, 0.6489], ["Mg", 0.3082, 0.3003, 0.6381], ["O", 0.044, 0.2013, 0.96], ["N", 0.6029, 0.0659, 0.9169], ["B", 0.1387, 0.9995, 0.6629], ["O", 0.8995, 0.0924, 0.4982], ["O", 0.8363, 0.0071, 0.64], ["B", 0.5903, 0.1389, 0.9504], ["N", 0.19, 0.6362, 0.9028], ["O", 0.9126, 0.5353, 0.9234], ["B", 0.8486, 0.3939, 0.7318], ["O", 0.27, 0.0881, 0.7234], ["O", 0.1414, 0.7089, 0.8385], ["B", 0.1243, 0.6897, 0.5733], ["N", 0.9755, 0.8723, 0.9634], ["N", 0.4864, 0.3266, 0.6227], ["B", 0.3071, 0.1491, 0.8646], ["B", 0.0383, 0.661, 0.8268], ["B", 0.3305, 0.4045, 0.7903], ["Mg", 0.9534, 0.1644, 0.9096], ["O", 0.3162, 0.5284, 0.7849], ["N", 0.1351, 0.1217, 0.6666], ["B", 0.4528, 0.2451, 0.9101], ["B", 0.7254, 0.93, 0.7123], ["O", 0.2142, 0.2322, 0.4564], ["O", 0.2105, 0.7447, 0.4479], ["O", 0.9131, 0.7228, 0.6348], ["B", 0.267, 0.9741, 0.716], ["O", 0.6693, 0.9908, 0.6822], ["B", 0.1154, 0.6703, 0.4473], ["O", 0.7889, 0.8296, 0.7792], ["O", 0.2619, 0.2631, 0.8646], ["O", 0.7281, 0.6823, 0.6023], ["B", 0.3371, 0.3593, 0.8641], ["B", 0.7881, 0.0532, 0.5097], ["N", 0.1138, 0.7145, 0.9634], ["B", 0.4682, 0.6788, 0.6624], ["B", 0.6739, 0.1101, 0.4542], ["B", 0.4657, 0.4954, 0.695], ["N", 0.7554, 0.0419, 0.5476], ["O", 0.1201, 0.5693, 0.426], ["N", 0.4126, 0.1392, 0.8912], ["B", 0.9555, 0.4192, 0.4844], ["N", 0.6152, 0.6099, 0.4409], ["O", 0.2131, 0.2128, 0.523], ["Mg", 0.5597, 0.3643, 0.839], ["N", 0.414, 0.5691, 0.6661], ["O", 0.9039, 0.6914, 0.7439], ["O", 0.452, 0.0881, 0.5151], ["B", 0.5971, 0.5634, 0.4837], ["O", 0.7167, 0.9826, 0.8632], ["N", 0.5747, 0.6591, 0.8426], ["B", 0.1256, 0.1144, 0.9474], ["O", 0.9478, 0.6668, 0.853], ["O", 0.9872, 0.8924, 0.433], ["O", 0.4459, 0.9975, 0.6441], ["N", 0.7231, 0.578, 0.9528], ["B", 0.585, 0.5846, 0.8078], ["N", 0.0127, 0.7058, 0.4698], ["O", 0.6939, 0.2921, 0.8642], ["B", 0.0285, 0.4159, 0.5357], ["B", 0.4032, 0.8725, 0.8635], ["B", 0.8588, 0.8351, 0.9522], ["B", 0.2462, 0.3621, 0.7265], ["B", 0.6401, 0.6596, 0.8772], ["B", 0.4777, 0.7156, 0.8217], ["B", 0.5735, 0.6425, 0.531], ["N", 0.9954, 0.9006, 0.5026], ["B", 0.8973, 0.418, 0.9321], ["O", 0.6776, 0.4215, 0.6398], ["B", 0.4117, 0.0405, 0.5496], ["O", 0.1497, 0.774, 0.6014], ["O", 0.2117, 0.4463, 0.6267], ["O", 0.8506, 0.7377, 0.929], ["O", 0.1935, 0.9253, 0.6885], ["B", 0.0194, 0.6433, 0.5076], ["O", 0.7574, 0.8855, 0.9663], ["B", 0.771, 0.4533, 0.6634]]}, "structure_after_r2scan": {"lattice_angstrom": [[11.361, 0.0, 0.0], [0.0, 11.361, 0.0], [0.0, 0.0, 34.503]], "sites_fractional": [["Ge", 0.0402, 0.0176, 0.4066], ["Ge", 0.1929, 0.1879, 0.4098], ["Ge", 0.9814, 0.4958, 0.4064], ["Ge", 0.288, 0.7832, 0.4083], ["Ge", 0.5, 0.9735, 0.4031], ["Ge", 0.7919, 0.2932, 0.4187], ["Ge", 0.512, 0.5028, 0.4113], ["Ge", 0.6886, 0.6974, 0.4663], ["Ge", 0.119, 0.3631, 0.37], ["Ge", 0.3741, 0.1259, 0.3709], ["Ge", 0.1417, 0.879, 0.3643], ["Ge", 0.3796, 0.6214, 0.3706], ["Ge", 0.6442, 0.3828, 0.3712], ["Ge", 0.8791, 0.128, 0.3743], ["Ge", 0.649, 0.8468, 0.3706], ["Ge", 0.8586, 0.6484, 0.3716], ["Ge", 0.9957, 0.2458, 0.3283], ["Ge", 0.2589, 0.0085, 0.3259], ["Ge", 0.0022, 0.7515, 0.3299], ["Ge", 0.2472, 0.497, 0.3312], ["Ge", 0.5066, 0.2545, 0.3321], ["Ge", 0.7504, 0.9995, 0.3317], ["Ge", 0.5032, 0.7479, 0.3292], ["Ge", 0.7568, 0.5092, 0.3286], ["Ge", 0.125, 0.125, 0.2881], ["Ge", 0.375, 0.375, 0.2881], ["Ge", 0.125, 0.625, 0.2881], ["Ge", 0.375, 0.875, 0.2881], ["Ge", 0.625, 0.125, 0.2881], ["Ge", 0.875, 0.375, 0.2881], ["Ge", 0.625, 0.625, 0.2881], ["Ge", 0.875, 0.875, 0.2881], ["Ge", 0.0, 0.0, 0.2469], ["Ge", 0.25, 0.25, 0.2469], ["Ge", 0.0, 0.5, 0.2469], ["Ge", 0.25, 0.75, 0.2469], ["Ge", 0.5, 0.0, 0.2469], ["Ge", 0.75, 0.25, 0.2469], ["Ge", 0.5, 0.5, 0.2469], ["Ge", 0.75, 0.75, 0.2469], ["Ge", 0.125, 0.375, 0.2058], ["Ge", 0.375, 0.125, 0.2058], ["Ge", 0.125, 0.875, 0.2058], ["Ge", 0.375, 0.625, 0.2058], ["Ge", 0.625, 0.375, 0.2058], ["Ge", 0.875, 0.125, 0.2058], ["Ge", 0.625, 0.875, 0.2058], ["Ge", 0.875, 0.625, 0.2058], ["Ge", 0.0, 0.25, 0.1646], ["Ge", 0.25, 0.0, 0.1646], ["Ge", 0.0, 0.75, 0.1646], ["Ge", 0.25, 0.5, 0.1646], ["Ge", 0.5, 0.25, 0.1646], ["Ge", 0.75, 0.0, 0.1646], ["Ge", 0.5, 0.75, 0.1646], ["Ge", 0.75, 0.5, 0.1646], ["Ge", 0.125, 0.125, 0.1235], ["Ge", 0.375, 0.375, 0.1235], ["Ge", 0.125, 0.625, 0.1235], ["Ge", 0.375, 0.875, 0.1235], ["Ge", 0.625, 0.125, 0.1235], ["Ge", 0.875, 0.375, 0.1235], ["Ge", 0.625, 0.625, 0.1235], ["Ge", 0.875, 0.875, 0.1235], ["Ge", 0.9981, 0.0048, 0.0827], ["Ge", 0.2469, 0.25, 0.082], ["Ge", 0.0028, 0.5023, 0.0812], ["Ge", 0.2464, 0.7479, 0.0846], ["Ge", 0.497, 0.0084, 0.084], ["Ge", 0.7438, 0.2507, 0.0804], ["Ge", 0.4995, 0.5035, 0.0819], ["Ge", 0.7497, 0.7505, 0.0821], ["Ge", 0.13, 0.3775, 0.0387], ["Ge", 0.3834, 0.1383, 0.0408], ["Ge", 0.1312, 0.8813, 0.0454], ["Ge", 0.3583, 0.616, 0.0425], ["Ge", 0.6203, 0.3807, 0.0374], ["Ge", 0.8717, 0.124, 0.0397], ["Ge", 0.6168, 0.8791, 0.0453], ["Ge", 0.8782, 0.6285, 0.0399], ["Ge", 0.9721, 0.278, 0.0015], ["Ge", 0.2761, 0.9869, 0.0059], ["Ge", 0.0168, 0.7577, 0.0037], ["Ge", 0.2944, 0.4527, 0.9961], ["Ge", 0.4618, 0.2952, 0.996], ["Ge", 0.7339, 0.9983, 0.0016], ["Ge", 0.4641, 0.7724, 0.0102], ["Ge", 0.7669, 0.4914, 0.9982], ["N", 0.8766, 0.3856, 0.9764], ["B", 0.2441, 0.5144, 0.9052], ["B", 0.2939, 0.7632, 0.7152], ["N", 0.1694, 0.2272, 0.5908], ["N", 0.4769, 0.9283, 0.8755], ["O", 0.0074, 0.5833, 0.6859], ["N", 0.9795, 0.5164, 0.5074], ["B", 0.4387, 0.1844, 0.5191], ["O", 0.5199, 0.6866, 0.5718], ["B", 0.9506, 0.025, 0.495], ["B", 0.4838, 0.3487, 0.4728], ["O", 0.4725, 0.3857, 0.6922], ["O", 0.2746, 0.3087, 0.7606], ["N", 0.068, 0.8015, 0.8968], ["O", 0.3544, 0.7703, 0.8488], ["B", 0.9055, 0.5995, 0.6702], ["B", 0.573, 0.6832, 0.6071], ["B", 0.7724, 0.3153, 0.8818], ["O", 0.4572, 0.2362, 0.4834], ["N", 0.7783, 0.6038, 0.8105], ["O", 0.0098, 0.937, 0.6357], ["N", 0.5883, 0.9853, 0.6143], ["O", 0.6597, 0.0414, 0.4843], ["O", 0.2144, 0.6809, 0.7205], ["O", 0.2695, 0.4507, 0.8746], ["O", 0.0834, 0.0704, 0.9142], ["O", 0.4234, 0.954, 0.5751], ["N", 0.0379, 0.3925, 0.5716], ["B", 0.4835, 0.0345, 0.8981], ["O", 0.7421, 0.373, 0.7041], ["O", 0.9705, 0.2317, 0.6156], ["O", 0.2324, 0.2612, 0.6937], ["B", 0.7715, 0.6366, 0.6369], ["B", 0.3726, 0.5648, 0.7707], ["N", 0.0074, 0.7187, 0.5407], ["B", 0.0502, 0.7898, 0.9373], ["O", 0.6525, 0.121, 0.9835], ["B", 0.1248, 0.703, 0.8784], ["B", 0.0542, 0.2782, 0.5919], ["O", 0.5517, 0.4227, 0.4944], ["O", 0.0683, 0.1978, 0.7312], ["O", 0.201, 0.0793, 0.9726], ["O", 0.3681, 0.3536, 0.8213], ["O", 0.9351, 0.2502, 0.6807], ["B", 0.7873, 0.7891, 0.7489], ["O", 0.5823, 0.0932, 0.4236], ["O", 0.2912, 0.8786, 0.7305], ["B", 0.702, 0.0226, 0.8958], ["O", 0.3938, 0.883, 0.4283], ["B", 0.6051, 0.6372, 0.9519], ["Mg", 0.8689, 0.8698, 0.6669], ["N", 0.5072, 0.2347, 0.9482], ["B", 0.9698, 0.2522, 0.7189], ["Mg", 0.1762, 0.5502, 0.6731], ["B", 0.1256, 0.1595, 0.4862], ["B", 0.7125, 0.512, 0.7907], ["O", 0.5083, 0.7052, 0.6394], ["O", 0.4201, 0.5308, 0.7368], ["B", 0.8042, 0.6097, 0.9281], ["B", 0.1852, 0.1483, 0.5596], ["B", 0.8642, 0.602, 0.7765], ["B", 0.6164, 0.8714, 0.78], ["O", 0.9885, 0.9163, 0.5688], ["O", 0.453, 0.6027, 0.5115], ["O", 0.9916, 0.5919, 0.791], ["O", 0.5499, 0.8943, 0.8114], ["Mg", 0.1553, 0.951, 0.8828], ["N", 0.4363, 0.6413, 0.7952], ["B", 0.5739, 0.9241, 0.8492], ["O", 0.5674, 0.6753, 0.9163], ["Mg", 0.1216, 0.5708, 0.7523], ["B", 0.1125, 0.4741, 0.5937], ["O", 0.577, 0.913, 0.7442], ["Mg", 0.441, 0.9391, 0.6969], ["O", 0.929, 0.3319, 0.511], ["O", 0.5388, 0.6626, 0.9833], ["N", 0.7725, 0.8612, 0.7157], ["O", 0.6446, 0.6219, 0.5155], ["B", 0.9975, 0.194, 0.6525], ["B", 0.8095, 0.6183, 0.8488], ["N", 0.7981, 0.49, 0.7607], ["B", 0.6672, 0.9885, 0.6473], ["B", 0.9852, 0.8442, 0.5368], ["N", 0.8941, 0.4074, 0.4425], ["B", 0.0325, 0.8744, 0.6025], ["O", 0.8093, 0.0523, 0.9068], ["O", 0.7122, 0.2248, 0.456], ["N", 0.7934, 0.5377, 0.6615], ["O", 0.4361, 0.333, 0.8871], ["O", 0.3777, 0.8823, 0.9857], ["B", 0.4581, 0.9718, 0.6139], ["B", 0.18, 0.6218, 0.9443], ["O", 0.2403, 0.0423, 0.5648], ["B", 0.9844, 0.8317, 0.4664], ["O", 0.2489, 0.0449, 0.8495], ["O", 0.0386, 0.0833, 0.4731], ["O", 0.7321, 0.6047, 0.8807], ["O", 0.4397, 0.386, 0.437], ["N", 0.8652, 0.3232, 0.9051], ["B", 0.6502, 0.9887, 0.5799], ["B", 0.4599, 0.2796, 0.5895], ["O", 0.1302, 0.5845, 0.579], ["O", 0.3951, 0.7596, 0.6916], ["N", 0.2476, 0.5119, 0.9499], ["N", 0.5967, 0.4773, 0.7999], ["O", 0.171, 0.443, 0.7186], ["B", 0.1551, 0.1576, 0.703], ["O", 0.905, 0.3178, 0.7444], ["O", 0.2914, 0.8749, 0.9044], ["N", 0.4585, 0.2406, 0.5546], ["B", 0.5162, 0.3685, 0.6546], ["Mg", 0.2636, 0.2977, 0.6372], ["O", 0.028, 0.1991, 0.9604], ["N", 0.5955, 0.0597, 0.9168], ["B", 0.0824, 0.9918, 0.6628], ["O", 0.8537, 0.0826, 0.5045], ["O", 0.7815, 0.9923, 0.6437], ["B", 0.5897, 0.1364, 0.9496], ["N", 0.1852, 0.6244, 0.9028], ["O", 0.8967, 0.5292, 0.9249], ["B", 0.8152, 0.3925, 0.7349], ["O", 0.2309, 0.0702, 0.7205], ["O", 0.1168, 0.6795, 0.8384], ["B", 0.0742, 0.6878, 0.5747], ["N", 0.9636, 0.8522, 0.9622], ["N", 0.4431, 0.3148, 0.6264], ["B", 0.2943, 0.1338, 0.8688], ["B", 0.0107, 0.6373, 0.8279], ["B", 0.3014, 0.3845, 0.7893], ["Mg", 0.9333, 0.1555, 0.9111], ["O", 0.2713, 0.5057, 0.7848], ["N", 0.0927, 0.115, 0.6653], ["B", 0.4433, 0.2352, 0.9108], ["B", 0.6643, 0.9177, 0.7147], ["O", 0.1956, 0.2182, 0.4604], ["O", 0.2018, 0.7415, 0.4488], ["O", 0.8716, 0.7057, 0.646], ["B", 0.2098, 0.9568, 0.7154], ["O", 0.6103, 0.9758, 0.6838], ["B", 0.105, 0.6686, 0.4474], ["O", 0.7181, 0.8101, 0.7818], ["O", 0.2473, 0.2465, 0.8669], ["O", 0.6917, 0.6673, 0.61], ["B", 0.3216, 0.3433, 0.8639], ["B", 0.7422, 0.0385, 0.5141], ["N", 0.1125, 0.7066, 0.9639], ["B", 0.4235, 0.6703, 0.6648], ["B", 0.6511, 0.1193, 0.4549], ["B", 0.4188, 0.4903, 0.6993], ["N", 0.713, 0.9907, 0.5493], ["O", 0.1089, 0.5661, 0.4271], ["N", 0.3963, 0.1261, 0.8964], ["B", 0.9279, 0.42, 0.4831], ["N", 0.5782, 0.5917, 0.4496], ["O", 0.1387, 0.1789, 0.5242], ["Mg", 0.539, 0.3534, 0.8374], ["N", 0.3699, 0.5591, 0.6681], ["O", 0.865, 0.6981, 0.7499], ["O", 0.3922, 0.0721, 0.5185], ["B", 0.547, 0.5451, 0.4894], ["O", 0.6823, 0.9635, 0.8604], ["N", 0.5462, 0.6514, 0.8475], ["B", 0.1093, 0.1097, 0.9495], ["O", 0.9249, 0.6406, 0.8562], ["O", 0.9838, 0.885, 0.4306], ["O", 0.3912, 0.9766, 0.6451], ["N", 0.7094, 0.567, 0.9549], ["B", 0.5407, 0.5834, 0.8115], ["N", 0.0014, 0.7048, 0.4691], ["O", 0.6847, 0.2999, 0.8604], ["B", 0.9863, 0.4155, 0.5351], ["B", 0.3716, 0.8584, 0.8767], ["B", 0.8432, 0.8256, 0.9513], ["B", 0.2235, 0.34, 0.725], ["B", 0.6137, 0.6452, 0.8813], ["B", 0.433, 0.6986, 0.8331], ["B", 0.5361, 0.6447, 0.5358], ["N", 0.9662, 0.8992, 0.5004], ["B", 0.8824, 0.4124, 0.9342], ["O", 0.6289, 0.4086, 0.6474], ["B", 0.3536, 0.022, 0.553], ["O", 0.0897, 0.7693, 0.6042], ["O", 0.1618, 0.4412, 0.6277], ["O", 0.8239, 0.7311, 0.928], ["O", 0.1276, 0.9144, 0.6897], ["B", 0.9944, 0.6423, 0.5066], ["O", 0.7484, 0.8846, 0.9665], ["B", 0.721, 0.4372, 0.6716]]}, "definitions": "The barrier for holes is the channel's valence edge less the insulator's, and that for electrons is the insulator's conduction edge less the channel's. By our own rule, the glass's valence edge passes over one filled level for every 20 anions, which in oxides usually puts it 0.2 to 0.7 eV under the highest, and with nitrogen can put it further. Its conduction edge passes over up to as many empty levels that are spread over fewer than ten atoms.", "notes_on_the_results": {"why_null": "Most of this design's stacks have no gap, so charge can cross their interfaces and pin the line-up. The mean barriers are left null, as are those of each stack with no gap."}, "run_times": ["r²SCAN and HSE06 on the channel's crystal in our DFT code (8 atoms): 44 s on 16 vCPUs (Intel Xeon).", "melt, quench and vibrations of the glass with PET-MAD, 6 runs (138 atoms): 2,849 to 3,872 s each on 4 vCPUs (AMD EPYC).", "r²SCAN relaxation of the glass in our DFT code, 6 runs (138 atoms): 164 to 1,319 s each on 16 vCPUs (AMD EPYC, Intel Xeon).", "levels of the glass in our DFT code, once with HSE06 and twice with dielectric-dependent PBE0, 6 runs (138 atoms): 234 to 450 s each on 16 vCPUs (AMD EPYC).", "melt and quench of the insulator on the channel with PET-MAD, 10 runs (276 atoms): 718 to 1,959 s each on 16 vCPUs (AMD EPYC, Intel Xeon).", "r²SCAN relaxation of the stack in our DFT code, 10 runs (276 atoms): 259 to 540 s each on 16 vCPUs (AMD EPYC, Intel Xeon)."]}